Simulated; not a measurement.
{"formula": "Y5Al2", "space_group": "Ibam", "property": "Bader charges", "method": {"name": "r²SCAN, with Bader's analysis of the density", "program": "our DFT code", "known_error": "In our tests on over 100 crystals, our DFT code's and VASP's mean charges of an element differed by 0.01 e in the median, and by about 0.3 e at most, in perchlorates, where our DFT code's match a calculation with all the electrons."}, "notes": ["Sites are numbered by element in the order of the structure's list, and are given only where an element's atoms differ by 0.05 e or more.", "A Bader charge is not an oxidation state: in a salt it's usually smaller, and in an alloy it also counts how the atoms share the space.", "Our own script averages the atoms' charges, and gives any maximum of the density on a bond between two like atoms of a non-metal or metalloid to those atoms.", "Electrons between the atoms, as in an electride, count as an atom's unless the density has a maximum there."], "caution": "The crystal's structure or ground state is in some doubt; see the notes after the results.", "values": {"mean_charges_e": {"Y": 1.01, "Al": -2.52}, "charges_of_unlike_sites_e": {"Y1": 0.83, "Y2": 1.04, "Y3": 1.07}, "mean_basin_volumes_Å3": {"Y": 22.5, "Al": 42.1}}, "structure": {"cell": {"a": 7.95, "b": 14.982, "c": 6.611}, "sites": [["Y", "4a", 0, 0, 0.25], ["Y", "8g", 0, 0.2326, 0.25], ["Y", "8j", 0.1547, 0.4153, 0], ["Al", "8j", 0.2287, 0.6253, 0]], "relaxed_in": "r²SCAN", "starting_structure": "a calculated one from the Alexandria database"}, "ground_state": {"method": "r²SCAN", "program": "our DFT code", "energy_above_hull_meV_per_atom": 69, "magnetic_order": "antiferromagnetic"}, "notes_on_the_results": {"notes": ["The remaining notes are on the crystal's structure and ground state.", "DFT often gives a metal weak moments that the real one lacks, so this one's may not be real."]}, "run_times": {"this_property": ["Our DFT code, r²SCAN single point with Bader charges (28 atoms, 120 k-points, spin-polarised): 1.9 min on 16 vCPUs (Intel Xeon)."]}}